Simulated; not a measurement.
{"formula": "ScHBrCl", "space_group": "P6_3mc", "property": "Bader charges", "method": {"name": "r²SCAN+rVV10, with Bader's analysis of the density", "program": "our DFT code", "known_error": "In our tests on over 100 crystals, our DFT code's and VASP's mean charges of an element differed by 0.01 e in the median, and by about 0.3 e at most, in perchlorates, where our DFT code's match a calculation with all the electrons."}, "notes": ["A Bader charge is not an oxidation state: in a salt it's usually smaller, and in an alloy it also counts how the atoms share the space.", "Our own script averages the atoms' charges, and gives any maximum of the density on a bond between two like atoms of a non-metal or metalloid to those atoms.", "The remaining notes are on the crystal's structure and ground state.", "The gap of a halide in r²SCAN+rVV10 is typically 25 to 35% too narrow, by our tests."], "values": {"mean_charges_e": {"Sc": 1.87, "H": -0.58, "Br": -0.6, "Cl": -0.69}, "mean_basin_volumes_Å3": {"Sc": 9.6, "H": 6.3, "Br": 29.5, "Cl": 26.5}}, "structure": {"cell": {"a": 3.528, "c": 13.355}, "sites": [["Sc", "2a", 0, 0, 0], ["H", "2b", "1/3", "2/3", 0.0021], ["Br", "2b", "1/3", "2/3", 0.6391], ["Cl", "2b", "1/3", "2/3", 0.3748]], "relaxed_in": "r²SCAN+rVV10", "starting_structure": "a calculated one from the Open Quantum Materials Database"}, "ground_state": {"method": "r²SCAN+rVV10", "program": "our DFT code", "energy_above_hull_meV_per_atom": 4, "magnetic_order": "none"}, "run_times": {"this_property": ["Our DFT code, r²SCAN+rVV10 single point with Bader charges (8 atoms, 363 k-points): 9 s on 4 vCPUs (AMD EPYC)."]}}